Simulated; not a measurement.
{"formula": "ZrTi2N4", "space_group": "Cmcm", "property": "optical response and colour of a metal", "method": {"name": "r²SCAN", "program": "dft", "known_error": "In our tests on 21 metals, its reflectance near 633 nm missed the measured one by 4 percentage points in the median, but by 19 to 28 in copper, TiN and AuAl₂, and in an earlier test by 38 in VN."}, "notes": ["The spectrum is that of independent particles, without local fields or spin–orbit coupling. The free electrons' damping isn't calculated, but taken as 0.1 eV. The transitions between bands are smeared by 0.1 eV, and their lifetimes, which would smooth peaks and dips, are left out.", "A reflectance is a flat surface's at normal incidence, and the colour is that of its mirror reflection in daylight. They and ε are means over polarisations. The film is free-standing and has that mean ε, and the sunlight is AM1.5G. The sphere is far smaller than the wavelength, and a value for a range is a mean over photon energy. The dip is the lowest clear local minimum from 390 to 750 nm, and its place is only rough."], "caution": "Some of these results are doubtful; see the notes after them.", "values": {"unscreened_plasma_energy_of_free_electrons_eV": null, "polarisation_of_plasmon_and_onset": "none, as they are those of the mean ε", "lowest_plasmon_eV": null, "interband_onset_eV": 0.49, "reflectance_percent": {"450 nm": 43, "550 nm": 37, "633 nm": 33, "650 nm": 33}, "permittivity_at_633_nm": {"ε1": 13, "ε2": 4.0}, "dip_in_reflectance": {"wavelength_nm": 740, "reflectance_percent": 32}, "interband_ε2": {"0.5 eV": 1.0, "0.75 eV": 4.0, "1 eV": 8.9, "1.25 eV": 7.0, "1.5 eV": 6.0, "2 eV": 4.0, "3 eV": 15, "5 eV": 9.1}, "colour_CIELAB": {"L*": 67, "a*": -1, "b*": -7, "C*": 7}, "sunlight_absorbed_by_an_opaque_piece_percent": 64, "daylight_through_a_10_nm_film_percent": 46, "width_of_hyperbolic_range_eV": 0.02, "absorption_of_a_small_sphere_in_water_um2_per_um3": {"400 to 700 nm": 5.1, "700 to 1350 nm": 3.1}, "mean_interband_ε2_from_800_to_2500_nm": 5.8}, "structure": {"cell": {"a": 2.979, "b": 9.775, "c": 9.973}, "sites": [["Zr", "4c", 0, 0.1143, 0.25], ["Ti", "8f", 0, 0.3679, 0.0696], ["N", "4a", 0, 0, 0], ["N", "4c", 0, 0.4573, 0.25], ["N", "8f", 0, 0.2681, 0.6177]], "relaxed_in": "r²SCAN", "starting_structure": "a calculated one from the Alexandria database"}, "ground_state": {"method": "r²SCAN", "program": "dft", "energy_above_hull_meV_per_atom": 12, "magnetic_order": "none"}, "notes_on_the_results": {"notes": ["In this method it is a semimetal, whose few free carriers depend on how the Fermi level is smeared. Their plasma energy comes out about 1.3 eV (1.2 along a, 1.0 along b and 1.5 along c), which is too rough to count as a value, and the plasmon gets none either.", "Up to 8 eV, the mean ε₂ of the transitions between bands has local peaks of 9.0 at 1.1 eV, 15 at 3.1 eV and 12 at 6.8 eV. It first reaches 1 at 0.49 eV.", "At 633 nm, depending on the polarisation, it reflects 35% along a, 32% along b and 33% along c, a contrast of 3 points.", "Between 0.5 and 5 eV, a small sphere of it in water absorbs with its most prominent peak at 1.60 eV, where its cross-section for each volume is 3.8 μm² per μm³ and ε is 9.2 + 6.9i for the polarisation that absorbs most. By 5 eV that cross-section has risen further, to 33. The sphere's plasmon needs ε₁ near −3.5 and a small ε₂.", "From 0.3 eV, the lowest energy that is looked at, to 0.40 eV, ε₁ is negative for one polarisation and positive for another, and that is the widest of several such stretches. But to count as hyperbolic it has to be larger in size than ε₂ in both, and no such range is 0.05 eV wide. Within that stretch it comes nearest at 0.30 eV, where ε is 4.3 + 5.4i along a, 7.8 + 4.4i along b and −9.5 + 8.2i along c.", "The remaining notes are on the crystal's structure and ground state.", "The ground state's bands, in r²SCAN, touch or overlap only slightly, and that functional can close a real gap."]}, "run_times": {"this_property": ["r²SCAN single point with independent-particle optics (14 atoms, 450 k-points, 79 empty bands): 25 min on 4 vCPUs (AMD EPYC)."]}}